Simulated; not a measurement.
{"formula": "BaAu2Zn3", "space_group": "C2/m", "property": "relaxed structure and formation energy", "method": {"name": "r²SCAN", "program": "our DFT code", "known_error": "On alloys and other crystals with few anions or none in our tests, it missed measured formation enthalpies by 0.05 eV per atom and volumes by 1.5% on average. Its competing phases and elements may have used any of our builds. Put on one zero, their energies agreed within 0.13 meV per atom in nine of ten, but about one magnetic run in fifty ended in another state."}, "notes": ["A learned potential took the relaxation's first steps, and DFT finished it. No distortion of lower symmetry was looked for, except any that an order of spins or orbitals brings, so the crystal may be unstable against one.", "The values with spin–orbit coupling rest on a further run, with no atom moved. All the others leave it out. In our tests on six compounds, our DFT code and VASP differed by 0.01 eV per atom on average in the coupling's effect on the formation energy.", "The hull is built from a list of measured and predicted phases of these elements, in the same method. Most of those were relaxed by a learned potential and then loosely by DFT, which in a few left the potential's cell as it was.", "In our tests the cohesive energies of 22 transition metals missed by 0.4 eV per atom on average, and a compound carries its elements' errors in proportion.", "The states at the Fermi level are averaged over about 0.1 eV.", "A label such as Au1 counts that element's sites, in the structure's order.", "The formation energy is relative to bcc Ba, fcc Au and hcp Zn."], "values": {"formation_energy_eV_per_atom": -0.445, "energy_above_hull_meV_per_atom": 48, "cohesive_energy_eV_per_atom": 2.66, "band_gap_eV": 0.0, "states_at_fermi_level_per_eV_per_atom": 0.33, "unenhanced_sommerfeld_coefficient_mJ_per_K2_per_mol_of_atoms": 0.77, "density_g_per_cm3": 9.25, "volume_Å3_per_atom": 21.75, "magnetic_order": "none", "formation_energy_with_spin_orbit_eV_per_atom": -0.457, "band_gap_with_spin_orbit_eV": 0.0, "states_at_fermi_level_with_spin_orbit_per_eV_per_atom": 0.34, "dimensions_of_bonding": 3, "is_polar": false, "nearest_neighbours_Å": {"Zn–Zn": 2.58, "Au–Zn": 2.59, "Ba–Zn": 3.38}, "neighbours": {"Ba": "8 Zn at 3.38 to 3.94 Å and 7 Au at 3.43 to 3.80 Å", "Au1": "7 Zn at 2.60 to 2.97 Å and 3 Ba (2 at 3.53 and 1 at 3.80 Å)", "Au2": "4 Zn (1 at 2.59, 2 at 2.62 and 1 at 2.66 Å), 1 Au at 2.84 Å and 4 Ba (2 at 3.43 and 2 at 3.48 Å) [1 more Zn at 3.43 Å]", "Zn1": "7 Zn (3 at 2.58 to 2.75 and 4 at 3.15 to 3.41 Å), 4 Au (2 at 2.62, 1 at 2.68 and 1 at 2.97 Å) and 2 Ba at 3.38 and 3.74 Å", "Zn2": "4 Au (1 at 2.60, 1 at 2.66 and 2 at 2.73 Å), 3 Zn (1 at 2.61 and 2 at 2.88 Å) and 3 Ba (1 at 3.54 and 2 at 3.59 Å) [2 more Zn at 3.41 Å]", "Zn3": "3 Au (1 at 2.59 and 2 at 2.61 Å), 6 Zn at 2.61 to 3.15 Å and 3 Ba (1 at 3.72 and 2 at 3.94 Å) [1 more Au at 3.43 Å]"}, "lowest_mixture_of_other_formulas": [{"formula": "Ba2Au5Zn5", "space_group": "Amm2", "share_of_atoms": 0.645, "formation_energy_eV_per_atom": -0.537, "structure_is_by_analogy": true}, {"formula": "BaZn13", "space_group": "Fm-3c", "share_of_atoms": 0.226, "formation_energy_eV_per_atom": -0.216, "structure_is_from": "the Materials Project"}, {"formula": "Ba2Au3Zn", "space_group": "Fmmm", "share_of_atoms": 0.129, "formation_energy_eV_per_atom": -0.712, "structure_is_from": "OQMD"}], "energy_above_that_mixture_meV_per_atom": 42}, "structure": {"cell": {"a": 15.905, "b": 4.454, "c": 8.118, "beta": 114.8}, "sites": [["Ba", "4i", 0.1526, 0, 0.0844], ["Au", "4i", 0.1745, 0, 0.6364], ["Au", "4i", 0.4827, 0, 0.8136], ["Zn", "4i", 0.0092, 0, 0.3496], ["Zn", "4i", 0.3132, 0, 0.5458], ["Zn", "4i", 0.4085, 0, 0.3506]], "relaxed_in": "r²SCAN", "before_relaxation": {"source": "a calculated one from the Alexandria database", "space_group": "C2/m", "cell": {"a": 16.839, "b": 4.406, "c": 8.081, "beta": 115.33}, "sites": [["Ba", "4i", 0.1487, 0, 0.0685], ["Au", "4i", 0.1859, 0, 0.656], ["Au", "4i", 0.4806, 0, 0.8108], ["Zn", "4i", 0.027, 0, 0.3712], ["Zn", "4i", 0.3133, 0, 0.5454], ["Zn", "4i", 0.4082, 0, 0.3471]]}}, "notes_on_the_results": {"notes": ["The crystal lies 48 meV per atom above another structure of this formula, one from our own calculations in space group Cmcm. That structure has a formation energy of −0.493 eV per atom and 20.8 Å³ per atom, and is listed with 12 atoms in its primitive cell. On its own mesh of k-points, that structure's gap is zero in r²SCAN.", "No lower state came from starting with parallel spins."]}, "run_times": {"relaxation_and_ground_state": ["The learned potential PET-MAD, first guess at the structure, which DFT may not use (12 atoms): 17 s on 4 vCPUs (AMD EPYC).", "Our DFT code, r²SCAN single point, 5 runs (12 atoms): from 13 s (135 k-points, light settings) to 66 s (384 k-points) on 4 vCPUs, summing to 2.4 min.", "Our DFT code, r²SCAN relaxation (12 atoms, 160 k-points, 7 steps): 40 s on 4 vCPUs (Intel Xeon 6975P-C).", "Our DFT code, r²SCAN single point with band energies (12 atoms, 200 k-points, bands at 239 k-points): 3 s on one H100 GPU.", "Our DFT code, r²SCAN single point with density of states (12 atoms, 80 k-points, 640-point k-mesh for the density of states): 53 s on 4 vCPUs (Intel Xeon 6975P-C).", "Our DFT code, r²SCAN+SOC single point with density of states (12 atoms, 80 k-points, 640-point k-mesh for the density of states): 62 s on 16 vCPUs (Intel Xeon).", "Together these used 34 vCPU-minutes and 3 s of an H100."]}}